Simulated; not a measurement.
{"material": "amorphous Zr₅₈Hf₄₂ oxide", "nominal_atomic_percent": {"Hf": 14.0, "O": 66.67, "Zr": 19.33}, "how_its_cells_were_made": "The learned potential PET-MAD-S 1.6 cooled 6 melts of about 100 atoms (starting temperature 4200 to 4500 K) at 93 to 290 K/ps, with its pressure corrected to DFT's, to 45% of their starting temperature, and then to 300 K in a few ps. VASP, in r²SCAN+rVV10 without spin, then relaxed each glass's atoms and volume at 0 K. Springs kept the hot anions from pairing. So fast a quench leaves more disorder than a real glass has, and the composition may really crystallise or unmix.", "cell": "Number 4 of 6. One cell's values scatter about the glass's.", "atoms_in_the_cell": {"Hf": 14, "O": 66, "Zr": 19}, "structure": {"method": "A learned potential's quench, last relaxed in r²SCAN+rVV10 by our DFT code.", "cubic_cell_side_angstrom": 10.635, "positions_angstrom": {"Hf": [[10.06, 3.05, 7.07], [4.45, 10.62, 10.45], [4.35, 5.42, 10.44], [0.65, 0.18, 7.13], [7.3, 6.03, 3.25], [0.65, 5.29, 9.13], [8.73, 8.69, 4.66], [5.94, 8.2, 8.63], [1.86, 0.45, 1.56], [0.49, 9.03, 10.32], [4.55, 2.91, 1.75], [1.87, 2.06, 4.32], [3.06, 5.66, 2.85], [0.13, 6.24, 5.45]], "O": [[2.77, 2.05, 2.51], [2.71, 9.48, 9.68], [2.28, 1.15, 7.9], [0.39, 8.24, 4.67], [7.1, 7.51, 4.67], [7.36, 10.31, 4.7], [1.28, 9.08, 1.52], [4.56, 9.2, 7.55], [0.26, 3.04, 3.17], [9.08, 7.06, 6.57], [7.54, 1.61, 8.62], [1.89, 5.49, 4.76], [5.15, 6.57, 3.46], [9.43, 9.94, 6.32], [1.28, 7.17, 9.71], [4.37, 8.93, 4.46], [3.99, 6.81, 1.24], [9.32, 6.65, 3.84], [9.43, 4.62, 8.2], [2.81, 5.04, 9.06], [7.42, 6.75, 1.34], [3.18, 0.61, 5.08], [0.39, 9.06, 8.23], [0.49, 1.69, 5.81], [5.68, 1.48, 6.35], [1.27, 3.7, 7.64], [9.88, 5.41, 0.02], [6.42, 9.18, 2.34], [8.89, 3.0, 0.3], [4.6, 3.34, 10.11], [7.09, 4.33, 4.3], [0.27, 0.49, 0.25], [2.2, 9.49, 6.59], [3.36, 7.04, 6.58], [6.02, 4.49, 1.26], [3.14, 4.46, 1.18], [4.28, 4.15, 3.38], [5.62, 2.05, 3.47], [7.82, 7.24, 9.05], [6.67, 4.78, 9.3], [1.28, 0.14, 3.52], [8.43, 1.64, 3.12], [8.76, 4.58, 2.33], [4.69, 5.22, 5.67], [9.87, 7.83, 0.75], [6.69, 3.95, 6.88], [4.09, 3.37, 7.6], [9.94, 4.41, 5.51], [7.25, 9.52, 7.62], [1.07, 6.28, 7.26], [4.76, 1.07, 8.79], [3.64, 10.01, 1.69], [0.99, 5.75, 2.17], [6.23, 6.88, 7.07], [2.53, 7.7, 3.24], [7.95, 0.21, 0.97], [2.93, 1.42, 0.08], [5.95, 9.17, 10.39], [5.53, 1.2, 1.06], [9.09, 9.02, 2.77], [3.09, 3.19, 5.37], [4.37, 7.08, 9.2], [9.08, 9.57, 9.78], [1.05, 3.56, 10.3], [10.13, 1.36, 8.3], [8.56, 2.22, 5.88]], "Zr": [[7.54, 0.62, 6.48], [4.59, 8.36, 2.41], [2.59, 7.98, 8.24], [3.92, 0.39, 6.95], [6.83, 0.59, 2.72], [8.98, 1.17, 10.15], [2.88, 4.92, 6.62], [7.66, 5.55, 7.57], [5.27, 3.36, 5.08], [7.99, 8.77, 0.89], [5.08, 7.22, 5.45], [0.07, 4.09, 1.38], [0.25, 7.65, 2.51], [9.01, 8.58, 7.95], [5.89, 2.87, 8.47], [7.85, 4.87, 0.38], [2.72, 2.79, 9.17], [2.32, 9.34, 4.54], [8.91, 3.26, 3.99]]}}, "density": {"method": "The volume that VASP's r²SCAN+rVV10 gave after the learned potential's quench.", "known_error": "It was 4% from the measured density (root mean square) in 45 oxide glasses and dense films.", "g_per_cm3": 7.3}, "thermal_conductivity": {"method": "Calculated by the harmonic theory of Allen and Feldman, in r²SCAN+rVV10 without spin, by our plane-wave PAW DFT code. That relaxed the cell's atoms again at its volume, to 0.003 eV/Å, and found its force constants by perturbation theory, at 500 eV and Γ. They were interpolated to 4×4×4 wavevectors, with the long-ranged forces of the Born charges. A mode's diffusivity sums its couplings to the others by the heat flux, and we gave that sum's delta function a Gaussian's standard deviation of 1.1 meV, which is four spacings of the lower half of the modes. The modes have Bose–Einstein statistics, and the structure is frozen at every temperature. Anharmonicity, the long free paths of sound waves, any electrons' heat and a film's interfaces are left out.", "known_error": "It usually reads low, and it failed its check on films. For about 55 bulk oxide glasses at room temperature, it gave a median 0.8 of the measured value, and 0.65 to 1.1 for eight in ten. About a quarter of those were measured as diffusivities, which we multiplied by our own heat capacities. For 19 oxide and nitride films the median was 0.8 too, but that range was 0.5 to 1.6, and it predicted the changes between one laboratory's films no better than assuming none. In–Zn and In–Ga–Zn oxides read 0.45 to 0.75, and no oxide of Hf or Zr could be checked. Other temperatures are nearly unchecked, and the cold values can be much lower still, as Si₃N₄'s was at 100 K.", "at_300_k_w_per_m_k": 0.956, "along_x_y_and_z_at_300_k_w_per_m_k": [0.895, 0.982, 0.992], "by_temperature_w_per_m_k": {"100 K": 0.454, "150 K": 0.649, "200 K": 0.79, "250 K": 0.888, "300 K": 0.956, "400 K": 1.04, "500 K": 1.09, "600 K": 1.11}}, "dielectric_response": {"method": "Perturbation theory in r²SCAN+rVV10 by our DFT code, on a shifted 2×2×2 mesh, with the ions' part from the harmonic modes at Γ. One soft mode can dominate that part in a cell.", "known_error": "These weren't themselves checked against measurements. In 356 oxide cells both constants were a median 2% above those of a method in VASP, whose static constant erred by about 25% against measured oxides. That one was 1.6 to 1.8 times too high for five of nine films with much La or Zr, and only 0.4 to 0.6 of the four highest measured constants, those of Nb₂O₅, SrTa₂O₆, LaLuO₃ and a bismuth borate.", "electronic_dielectric_constant": 4.72, "static_dielectric_constant": 25.0, "mean_born_charges_e": {"Hf": 5.13, "O": -2.61, "Zr": 5.28}}, "notes_on_the_results": {"remarks": ["1 of the 6 melts showed Bragg peaks at first, and ended amorphous only when cooled again, faster."]}, "run_times": ["r²SCAN+rVV10 relaxation, perturbation theory with a field and Allen–Feldman sums in our DFT code (99 atoms): 610 s on 16 vCPUs (AMD EPYC)."]}